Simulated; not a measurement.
{"formula": "Pd8Bi2Se", "space_group": "C2/m", "property": "relaxed structure and formation energy", "method": {"name": "r²SCAN", "program": "dft", "known_error": "On compounds other than oxides and halides in our tests, it missed measured formation enthalpies by 0.06 eV per atom and volumes by 1.6% on average. Its competing phases and elements may have used any of our builds. Put on one zero, their energies agreed within 0.13 meV per atom in nine of ten, but about one magnetic run in fifty ended in another state."}, "notes": ["A learned potential took the relaxation's first steps, and DFT finished it. No distortion of lower symmetry was looked for, except any that an order of spins or orbitals brings, so the crystal may be unstable against one.", "The values with spin–orbit coupling rest on a further run, with no atom moved. All the others leave it out. In our tests on four compounds of Pb, formation energies lay 0.12 eV per atom below measured enthalpies on average without the coupling, and 0.03 below with it.", "The hull is built from a list of measured and predicted phases of these elements, in the same method. Most of those were relaxed by a learned potential and then loosely by DFT, which in a few left the potential's cell as it was.", "In our tests the cohesive energies of 22 transition metals missed by 0.4 eV per atom on average, and a compound carries its elements' errors in proportion.", "Without spin–orbit coupling, which lowers free atoms of Tl, Pb, Bi and Po, the cohesive energy is too high.", "The states at the Fermi level are averaged over about 0.1 eV.", "A label such as Pd1 counts that element's sites, in the structure's order.", "The formation energy is relative to fcc Pd (ferromagnetic in r²SCAN, unlike the real metal; the moments lower that metal by about 10 meV per Pd atom), rhombohedral Bi and trigonal Se.", "Our list of phases has no other structure of this formula, so none was compared."], "values": {"formation_energy_eV_per_atom": -0.197, "energy_above_hull_meV_per_atom": 58, "cohesive_energy_eV_per_atom": 3.82, "band_gap_eV": 0.0, "states_at_fermi_level_per_eV_per_atom": 0.4, "unenhanced_sommerfeld_coefficient_mJ_per_K2_per_mol_of_atoms": 0.95, "density_g_per_cm3": 11.78, "volume_Å3_per_atom": 17.28, "magnetic_order": "none", "formation_energy_with_spin_orbit_eV_per_atom": -0.158, "band_gap_with_spin_orbit_eV": 0.0, "states_at_fermi_level_with_spin_orbit_per_eV_per_atom": 0.41, "dimensions_of_bonding": 3, "is_polar": false, "nearest_neighbours_Å": {"Pd–Se": 2.47, "Pd–Bi": 2.7}, "neighbours": {"Pd1": "1 Se at 2.50 Å, 9 Pd at 2.81 to 3.29 Å and 3 Bi (2 at 3.05 and 1 at 3.38 Å)", "Pd2": "1 Se at 2.47 Å, 3 Bi (2 at 2.76 and 1 at 2.87 Å) and 6 Pd at 2.79 to 3.01 Å", "Pd3": "4 Bi (1 at 2.70, 2 at 2.99 and 1 at 3.13 Å) and 7 Pd at 2.79 to 3.01 Å", "Pd4": "2 Se at 2.69 Å, 1 Bi at 2.78 Å and 10 Pd at 2.84 to 3.24 Å", "Bi": "11 Pd at 2.70 to 3.38 Å", "Se": "8 Pd (2 at 2.47, 2 at 2.50 and 4 at 2.69 Å) [SePd₈ cube]"}, "shortest_distances_of_other_pairs_Å": {"Bi–Bi": 3.59}, "lowest_mixture_of_other_formulas": [{"formula": "Pd3Bi", "space_group": "Pmma", "share_of_atoms": 0.57, "formation_energy_eV_per_atom": -0.239, "structure_is_from": "the Materials Project"}, {"formula": "Pd5Bi", "space_group": "C2/m", "share_of_atoms": 0.236, "formation_energy_eV_per_atom": -0.195, "structure_is_from": "Alexandria"}, {"formula": "Pd17Se15", "space_group": "Pm-3m", "share_of_atoms": 0.194, "formation_energy_eV_per_atom": -0.375, "structure_is_from": "the Materials Project"}], "energy_above_that_mixture_meV_per_atom": 58}, "structure": {"cell": {"a": 14.985, "b": 4.501, "c": 5.746, "beta": 101.18}, "sites": [["Pd", "4i", 0.0852, 0, 0.4202], ["Pd", "4i", 0.1546, 0, 0.9114], ["Pd", "4i", 0.333, 0, 0.7966], ["Pd", "4i", 0.4777, 0, 0.2403], ["Bi", "4i", 0.3, 0, 0.3179], ["Se", "2a", 0, 0, 0]], "relaxed_in": "r²SCAN", "before_relaxation": {"source": "a calculated one from the Alexandria database", "space_group": "C2/m", "cell": {"a": 15.088, "b": 4.549, "c": 5.754, "beta": 99.63}, "sites": [["Pd", "4i", 0.0853, 0, 0.4176], ["Pd", "4i", 0.1547, 0, 0.9062], ["Pd", "4i", 0.3365, 0, 0.8015], ["Pd", "4i", 0.4755, 0, 0.2424], ["Bi", "4i", 0.2951, 0, 0.3189], ["Se", "2a", 0, 0, 0]]}}, "notes_on_the_results": {"notes": ["No lower state came from starting with parallel spins."]}, "run_times": {"relaxation_and_ground_state": ["The learned potential PET-MAD, first guess at the structure, which DFT may not use (11 atoms): 10 s on 4 vCPUs (Intel Xeon).", "r²SCAN single point, 2 runs (11 atoms): 20 s (196 k-points, light settings) and 24 s (50 k-points, spin-polarised) on 4 vCPUs (Intel Xeon).", "r²SCAN single point, 3 runs (11 atoms): from 6 s (196 k-points, spin-polarised, light settings) to 19 s (540 k-points) on 16 vCPUs, summing to 36 s.", "r²SCAN relaxation (11 atoms, 200 k-points, 5 steps): 14 s on 16 vCPUs (Intel Xeon).", "r²SCAN single point with band energies (11 atoms, 270 k-points, bands at 314 k-points): 24 s on 16 vCPUs (Intel Xeon).", "r²SCAN single point with density of states (11 atoms, 100 k-points, 800-point k-mesh for the density of states): 6 s on 16 vCPUs (AMD EPYC).", "r²SCAN+SOC single point with density of states (11 atoms, 100 k-points, 800-point k-mesh for the density of states): 92 s on 16 vCPUs (Intel Xeon).", "Together these used 49 vCPU-minutes."]}}